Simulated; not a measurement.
{"formula": "Sb2S3", "space_group": "Pnma", "property": "the optical frequencies, with the atoms that move in each", "method": {"name": "lattice dynamics at Γ, starting from the crystal as relaxed in r²SCAN+D3", "program": "our DFT code", "run_in": "r²SCAN+D3", "as_run": ["Our DFT code calculated the vibrations at Γ by perturbation theory in r²SCAN+D3, for the relaxed crystal."], "in_general": "The harmonic frequencies at the zone centre of the primitive cell are calculated in the ground state's own method and magnetic order, for a metal or an insulator. They leave out the longitudinal shift, anharmonicity and the rest of the zone, so they can't show that a crystal is stable. Against 15 or more crystals' measurements, r²SCAN's and HSE06's highest frequency was typically 2 or 3% off, more if soft. Our DFT code gives the force constants, or VASP the forces on displaced atoms, from which our own scripts take them. The scripts impose the crystal's symmetry and the acoustic sum rule, and find the modes."}, "notes": ["Our DFT code calculated the vibrations at Γ by perturbation theory in r²SCAN+D3, for the relaxed crystal."], "values": {"lowest_optical_vibration_at_Γ_in_cm⁻¹": 24, "highest_vibration_at_Γ_without_the_longitudinal_shift_in_cm⁻¹": 346}, "structure": {"cell": {"a": 11.465, "b": 3.837, "c": 11.204}, "sites": [["Sb", "4c", 0.029, 0.25, 0.1733], ["Sb", "4c", 0.3526, 0.25, 0.9651], ["S", "4c", 0.0497, 0.25, 0.6222], ["S", "4c", 0.2045, 0.25, 0.3092], ["S", "4c", 0.3761, 0.25, 0.5609]], "relaxed_in": "r²SCAN+D3", "starting_structure": "a measured one from the Crystallography Open Database"}, "notes_on_the_results": {"notes": ["Optical vibrations at Γ in cm⁻¹, each with the element that has the largest share of its kinetic energy: 24 (84% Sb), 32 (73% Sb), 38 (98% Sb), 39 (98% Sb), 44 (73% Sb), 47 (90% Sb), 48 (86% Sb), 50 (87% Sb), 52 (88% Sb), 61 (89% Sb), 63 (90% Sb), 65 (71% Sb), 68 (65% Sb), 74 (82% Sb), 76 (75% Sb), 84 (62% Sb), 90 (79% Sb), 105 (85% Sb), 112 (72% S), 116 (85% Sb), 121 (83% S), 122 (85% Sb), 125 (57% S), 128 (81% Sb), 130 (67% S), 159 (95% S), 161 (93% S), 190 (100% S), 191 (96% S), 193 (99% S), 194 (97% S), 203 (95% S), 206 (95% S), 209 (100% S), 209 (85% S), 210 (85% S), 211 (100% S), 227 (89% S), 229 (90% S), 238 (93% S), 240 (93% S), 248 (82% S), 251 (82% S), 258 (86% S), 259 (86% S), 268 (87% S), 274 (88% S), 287 (84% S), 300 (82% S), 304 (90% S), 308 (86% S), 314 (89% S), 317 (86% S), 317 (84% S), 317 (85% S), 333 (79% S), 346 (80% S). In a polar crystal these are the transverse frequencies.", "Each element's frequency in cm⁻¹, if one of its atoms moved in every primitive cell, all in step, with the other atoms held, as a root mean square over sites and directions: Sb 124 and S 228. That leaves out the forces between an atom and its own copies, the nearest 3.8 Å away, so an atom that moved alone could be far faster. The root mean square of all the frequencies at Γ, with the three acoustic ones as zero, is 193 cm⁻¹."]}, "run_times": {"this_calculation": ["Our DFT code, r²SCAN+D3 DFPT Γ-point phonons with their ground state (20 atoms, 32 k-points): 5.8 min on 16 vCPUs (Intel Xeon)."]}}